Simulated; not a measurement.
{"formula": "La2PdAu2", "space_group": "C2/m", "property": "Mössbauer parameters", "of": {"nucleus": "197Au"}, "method": {"name": "r²SCAN", "program": "dft", "known_error": "Those of linear gold(I) were 11 to 38% too small, and those of square-planar gold(III) up to 1.9 mm/s off, most of all where the measured one is near zero."}, "notes": ["Spin–orbit coupling is left out, which can move the gradients at and beside Au. In our tests it moved some heavy elements' by next to nothing, and Bi's in Bi₂Se₃ by over half.", "The line was fitted to shifts from −1.47 to +2.45 mm/s, so one outside that range may be further off."], "structure": {"cell": {"a": 11.122, "b": 4.18, "c": 11.8, "beta": 113.5}, "sites": [["La", "4i", 0.0314, 0, 0.3493], ["La", "4i", 0.1856, 0, 0.1139], ["Pd", "4i", 0.2948, 0, 0.6919], ["Au", "4i", 0.3617, 0, 0.4321], ["Au", "4i", 0.4601, 0, 0.1098]], "relaxed_in": "r²SCAN", "starting_structure": "a calculated one from the Open Quantum Materials Database"}, "values": {"sites": {"Au1": {"isomer_shift_mm_per_s": null, "quadrupole_splitting_mm_per_s": 2.65, "Vzz_1e21_V_per_m2": 22.7, "asymmetry": 0.8, "Vzz_axis": "at 82° to its shortest bond (to Pd)"}, "Au2": {"isomer_shift_mm_per_s": null, "quadrupole_splitting_mm_per_s": -2.39, "Vzz_1e21_V_per_m2": -22.5, "asymmetry": 0.11, "Vzz_axis": "at 18° to its shortest bond (to Pd)"}}}, "ground_state": {"method": "r²SCAN", "program": "dft", "energy_above_hull_meV_per_atom": 0, "magnetic_order": "none"}, "notes_on_the_results": {"notes": ["The parameters are for atoms at rest. Velocities are for the γ ray of 77.3 keV. The splitting has the sign of eQVzz, for the ground level's tabulated quadrupole moment Q of +547 mb (Stone, IAEA, INDC(NDS)-0833, 2021). A site's number counts its element's sites in the structure's order.", "At Au1 the isomer shift comes out as +5.94 mm/s.", "At Au2 the isomer shift comes out as +6.68 mm/s.", "By Löwdin's projections in the DFT code, Au1's d orbitals hold 9.64 electrons, and dxy + dx²−y² − (dxz + dyz)/2 − dz² is 0.00, with z along the axis of Vzz; Au2's d orbitals hold 9.59 electrons, and dxy + dx²−y² − (dxz + dyz)/2 − dz² is +0.01, with z along the axis of Vzz. These counts move charge from anions to cations, so they compare only between sites with like neighbours, and to about 0.03 electron. A positive imbalance makes Vzz more positive, but uneven p orbitals, which aren't counted, often outweigh it.", "The isomer shift is against a source in Pt, from the density at the nucleus by a straight line that is fitted to the measured shifts of 12 sites. It misses those by nearly a fifth of their range, so the shift isn't given as a value."]}, "run_times": {"this_property": ["r²SCAN single point with electric field gradients (10 atoms, 1,800 k-points): 2.4 min on 16 vCPUs (Intel Xeon).", "r²SCAN single point with electric field gradients on a coarser k-mesh as a check (10 atoms, 800 k-points): 2.6 min on 4 vCPUs (Intel Xeon).", "r²SCAN single point (10 atoms, 400 k-points): 23 s on 16 vCPUs (AMD EPYC).", "Together these used 55 vCPU-minutes."]}}